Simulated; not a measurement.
{"formula": "LiMgVO4", "space_group": "Cmcm", "property": "relaxed structure and ground state", "method": {"name": "r²SCAN0", "program": "dft", "in_general": "The crystal is relaxed with density functional theory in a plane-wave PAW code, using r²SCAN0, a hybrid of r²SCAN with a quarter of exact exchange, with spin. DFT starts from a learned potential's guess (PET-MAD or PET-OMat) where that lies near the starting structure, and from the starting structure too where the guess goes far. A few collinear magnetic orders are tried wherever a moment survives, and the relaxation keeps the starting symmetry unless such an order lowers it. All this is at 0 K, for perfectly ordered crystals, without zero-point energy, spin–orbit coupling, a Hubbard U or long-range dispersion forces. Here r²SCAN relaxes each crystal first and searches its magnetic orders. r²SCAN0 then relaxes it again on a coarser k-mesh, and its energy is corrected to the usual mesh by the change that r²SCAN shows between the two. In HSE06, where we tested it, that leaves an error of about 2 meV per atom in an insulator, and up to 20 in a metal. Where both functionals give a crystal no moments and a gap of over 0.15 eV, and r²SCAN shows that the coarser mesh displaces its structure, that is corrected in the same way."}, "values": {"volume_Å3_per_atom": 10.49, "density_g_per_cm3": 3.3, "band_gap_eV": 6.32, "least_direct_gap_eV": 6.47, "magnetic_order": "none"}, "structure": {"cell": {"a": 5.591, "b": 8.512, "c": 6.174}, "sites": [["Li", "4c", 0, 0.3371, 0.25], ["Mg", "4a", 0, 0, 0], ["V", "4c", 0, 0.6455, 0.25], ["O", "8f", 0, 0.2415, 0.5308], ["O", "8g", 0.2438, 0.5205, 0.25]], "relaxed_in": "r²SCAN0", "starting_structure": "a measured one from the Crystallography Open Database", "before_relaxation": {"space_group": "Cmcm", "cell": {"a": 5.628, "b": 8.612, "c": 6.238}, "sites": [["Li", "4c", 0, 0.3359, 0.25], ["Mg", "4a", 0, 0, 0], ["V", "4c", 0, 0.649, 0.25], ["O", "8f", 0, 0.2416, 0.5314], ["O", "8g", 0.2474, 0.5191, 0.25]]}}, "measured": ["Measured at 293 K: a = 5.628 Å, b = 8.612 Å and c = 6.238 Å (European Journal of Solid State and Inorganic Chemistry 25, 609, 1988; COD 4030193). The relaxed volume is 2.8% smaller. In the measured cell, the relaxed fractional coordinates put every atom within 0.03 Å of its measured place."], "notes_on_the_results": {"notes": ["Relaxed LiMgVO₄: space group Cmcm, 14 atoms in the primitive cell, 10.49 Å³ per atom, 3.30 g/cm³", "Neighbours: Li has 4 O (2 at 1.92 and 2 at 2.07 Å) [LiO₄, with angles of 82, 109 and 130°]. Mg has 6 O (2 at 2.06 and 4 at 2.11 Å) [MgO₆ octahedron, angles 85 to 95°]. V has 4 O (2 at 1.66 and 2 at 1.73 Å) [VO₄ tetrahedron, angles 104 to 111°]. O1 has 1 V at 1.66 Å, 1 Li at 1.92 Å and 1 Mg at 2.06 Å. O2 has 1 V at 1.73 Å, 1 Li at 2.07 Å and 2 Mg at 2.11 Å. The shortest Li–V distance is 2.63 Å, Mg–Mg 3.09 Å, Li–Mg 3.26 Å, Mg–V 3.39 Å and V–V 3.96 Å.", "Formation energy: −2.765 eV per atom, from bcc Li (space group Im-3m), hcp Mg (space group P6_3/mmc), bcc V (space group Im-3m) and O₂ molecules.", "Magnetism: no moments.", "r²SCAN had relaxed the crystal to 10.70 Å³ per atom.", "Band gap (r²SCAN0): 6.32 eV, indirect, from the zone-boundary point k = (0, 1, 0) to Γ. The least direct gap is 6.47 eV, at the zone-boundary point k = (0, 1, 0). On this structure r²SCAN's gap is 3.98 eV, and its least direct gap is 4.14 eV. Here k is in the reciprocal axes of the conventional cell."]}, "run_times": {"this_calculation": ["r²SCAN single point, 4 runs (14 atoms): from 3 s (3×3×3 k-mesh) to 11 s (288 k-points) on 4 vCPUs (AMD EPYC), summing to 29 s.", "r²SCAN relaxation (14 atoms, 60 k-points, 6 steps): 10 s on 4 vCPUs (AMD EPYC).", "r²SCAN0 relaxation (14 atoms, 3×3×3 k-mesh, 7 steps): 24 s on 16 vCPUs (AMD EPYC).", "r²SCAN single point with band energies, 2 runs (14 atoms, 60 k-points): 5 s (bands at 8 k-points) and 8 s (bands at 91 k-points) on 4 vCPUs (AMD EPYC).", "r²SCAN0 single point with band energies (14 atoms, 45 k-points, bands at 1 k-point): 12 s on 16 vCPUs (AMD EPYC).", "Together these used 13 vCPU-minutes."]}}